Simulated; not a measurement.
{"material": "amorphous SiO₂/largely crystalline HfO₂ with an oxide layer of 75% Ac and 25% Ce", "family": "dipole layers between amorphous silica and largely crystalline hafnia", "design": {"dopant": "Ac", "codopant": "Ce", "share": 25}, "added_cations_1e14_per_cm2": {"Ac": 5.44, "Ce": 1.81}, "method": "Learned potentials made this structure. NEP89 quenched the two films, and PET-MAD relaxed them, and then, with every mass set to 25 u, melted the middle of the stack at 5000 K, held it at 3200 K for 4.5 ps, cooled it to 1400 K in 9 ps and then to 100 K, and relaxed it. r²SCAN at 500 eV (PAW, Γ point, dipole correction) then relaxed it for up to 12 steps, towards 0.12 eV/Å. Atoms tagged 0 stayed where the potentials put them, and those tagged 2 moved as one body. The undoped stacks' and crystalline oxides' values were calculated beforehand in the DFT code, with the same PAW files. A threshold shift is the vacuum step of a blank, which is the same stack with a layer of HfO₂, less this stack's.", "check_against_measurements": "This method missed its check: for six elements, differences between mean shifts were 0.32 V off, where 0.25 was allowed and predicting no change gives 0.44. That supports a large change's direction, and not its size. The other quantities are unchecked. No measured shift was compared for Ac. No measured shift was compared for Ce.", "limits": "There is no silicon channel, gate metal or fixed charge, and the layer was put at the interface by hand. The potentials have no explicit long-range electrostatics. PET-MAD's energies favour large dipoles more than r²SCAN's do, so it probably exaggerates differences between layers. The slab's free faces can set its gap. The melt's height is fixed by an assumed volume for each oxide, which the added thickness mostly repeats.", "note": "This is one small glass. Its step scatters from glass to glass by 0.6 to 1.2 V, depending on the layer, so only the mean of many is a prediction. A state's shares are as the DFT code divides it among the atoms, and another division would give other shares.", "zero_of_the_shifts": "The blank only adds HfO₂ to HfO₂, which should shift nothing, yet its vacuum step lies 0.26 ± 0.05 V from that of the stack with no layer, for an unknown cause. So the zero of these shifts is unsure by about that much, and those from the blank were mostly more negative than the measured ones.", "threshold_shift_of_all_cells_V": {"mean": -0.518, "standard_error": 0.067, "cells": 126, "mean_from_the_stack_with_no_layer": -0.249}, "r2SCAN": {"vacuum_step_hafnia_less_silica_eV": -0.323, "slab_gap_eV": 1.201, "highest_filled_state_shares": {"Si": 0.0, "O": 0.94, "Hf": 0.04, "Ac": 0.02, "Ce": 0.01}, "lowest_empty_state_shares": {"Si": 0.0, "O": 0.03, "Hf": 0.0, "Ac": 0.0, "Ce": 0.96}, "threshold_shift_V": -1.15, "largest_force_left_eV_per_angstrom": 0.083, "dopants": {"Ac": {"effective_coordination_number": 5.47, "oxygen_bond_angstrom": 2.532, "share_of_its_oxygens_on_Si": 0.38, "share_of_its_oxygens_on_Hf": 0.72}, "Ce": {"effective_coordination_number": 4.13, "oxygen_bond_angstrom": 2.187, "share_of_its_oxygens_on_Si": 0.3, "share_of_its_oxygens_on_Hf": 0.7}}, "Si_O_Si_bridges": 43, "oxygens_on_one_Si": 10, "O_O_bonds": 0}, "structure_from_the_learned_potentials": {"cell_angstrom": [10.5, 10.5, 30.0], "elements": "Si Si O O O O O Si O O Si O O O Si O O O Si O O Si Si O O O O Si O O O O Si O Si O Si O Si O O O O O Si O Si Si Si O O Si Si O O O O O O Si O O O O O Si O Si Si O Si O O O O Hf O Hf Hf Hf O O O O O O Hf Hf Hf O O O Hf Hf Hf O O O O O Hf O O O O Hf Hf O O Hf O Hf O O O Hf Hf O O O Hf Hf O O Hf O Hf Hf O Hf O Hf O O O O O O O O O O O O O O O O O O Ac Ac Ce Ac Ac Ac O O Ce O O O O O Ac", "tags": "000111010100000011001001000110110001111011011111100000000101101100010110222122122112112112122112112122221111222212121212121111222122111111112222111111111111111111111", "positions_angstrom": [[7.484, 8.54, 6.316], [7.099, 0.85, 6.304], [1.597, 6.34, 5.973], [5.871, 1.303, 12.25], [5.668, 4.599, 12.304], [9.956, 8.945, 11.774], [4.735, 9.194, 8.982], [6.119, 0.411, 17.13], [6.748, 2.186, 5.438], [0.395, 0.711, 10.986], [2.865, 2.581, 6.441], [6.34, 3.605, 7.548], [8.898, 7.745, 6.362], [1.711, 3.65, 6.004], [1.023, 4.974, 6.615], [5.766, 0.5, 7.204], [3.819, 6.346, 11.664], [8.21, 5.156, 12.011], [5.43, 6.338, 6.079], [4.28, 2.982, 5.801], [7.375, 2.914, 11.003], [6.027, 9.98, 8.454], [9.657, 0.68, 8.134], [10.026, 3.076, 11.605], [5.428, 6.012, 7.694], [2.886, 7.628, 7.93], [1.308, 4.886, 8.217], [4.086, 4.708, 11.829], [1.573, 6.366, 10.437], [9.919, 5.189, 6.423], [6.32, 0.245, 9.88], [0.104, 5.335, 12.919], [6.574, 5.019, 8.331], [10.076, 2.051, 8.929], [5.82, 3.424, 6.008], [1.738, 2.796, 10.277], [7.454, 1.824, 12.228], [3.323, 4.027, 13.048], [2.521, 7.298, 11.322], [6.456, 7.503, 5.65], [3.906, 1.336, 10.354], [9.964, 5.087, 10.158], [7.07, 8.876, 7.864], [2.099, 7.974, 12.715], [6.947, 4.434, 11.314], [6.488, 5.063, 9.914], [9.755, 4.701, 11.727], [5.163, 0.467, 11.037], [9.536, 10.228, 10.967], [3.097, 2.569, 8.04], [2.08, 8.963, 5.844], [1.762, 10.338, 6.675], [2.645, 7.499, 6.326], [8.332, 1.097, 7.324], [2.472, 10.2, 8.118], [7.482, 9.965, 5.504], [10.321, 6.966, 8.374], [2.616, 8.638, 10.341], [4.007, 6.961, 5.636], [0.579, 5.86, 9.298], [4.439, 9.796, 11.872], [2.395, 1.121, 5.92], [9.308, 10.114, 9.337], [3.949, 3.978, 10.349], [0.201, 0.15, 7.004], [9.241, 6.435, 7.253], [7.943, 5.784, 7.944], [0.251, 2.24, 10.407], [3.154, 8.936, 8.852], [5.954, 9.449, 16.433], [3.223, 2.684, 9.669], [5.884, 4.93, 5.352], [5.622, 4.165, 22.632], [5.625, 7.665, 22.625], [8.15, 0.672, 22.826], [2.908, 7.593, 20.049], [8.147, 7.67, 22.823], [4.366, 0.665, 24.209], [1.777, 0.707, 19.795], [9.616, 4.168, 24.221], [2.896, 7.662, 22.816], [8.745, 9.198, 17.41], [4.462, 6.27, 20.496], [0.375, 0.678, 22.628], [1.595, 2.238, 21.012], [2.829, 6.483, 15.26], [4.367, 4.163, 24.215], [1.642, 0.673, 15.509], [1.909, 6.456, 16.985], [5.656, 2.417, 24.589], [8.349, 6.122, 17.135], [0.372, 4.165, 22.638], [9.616, 7.668, 24.21], [5.37, 4.276, 20.519], [3.434, 2.609, 17.75], [3.216, 2.411, 24.644], [9.502, 6.545, 19.982], [1.522, 2.188, 18.424], [0.408, 9.42, 24.572], [4.632, 4.051, 16.637], [1.784, 9.416, 23.105], [0.374, 7.664, 22.627], [2.9, 0.668, 22.819], [3.217, 9.413, 24.63], [1.763, 6.232, 20.966], [5.515, 0.485, 20.398], [6.011, 7.665, 20.49], [3.775, 1.082, 19.477], [8.466, 5.923, 24.643], [9.619, 0.669, 24.213], [5.627, 0.675, 22.63], [1.78, 2.415, 23.118], [2.87, 2.346, 15.736], [5.655, 9.416, 24.577], [4.466, 8.973, 20.226], [7.032, 5.918, 23.114], [5.121, 5.714, 17.628], [8.147, 4.168, 22.835], [1.646, 1.445, 13.456], [3.217, 5.918, 24.641], [7.42, 7.874, 16.586], [7.034, 9.42, 23.113], [6.173, 2.398, 20.828], [6.354, 4.477, 18.758], [8.151, 5.465, 18.931], [3.782, 3.945, 19.288], [4.365, 7.663, 24.204], [1.78, 5.912, 23.117], [8.469, 9.419, 24.641], [0.207, 9.051, 17.26], [0.406, 5.92, 24.589], [7.032, 2.419, 23.12], [1.801, 9.282, 20.887], [4.741, 1.256, 16.944], [5.684, 6.699, 16.043], [1.221, 7.778, 18.676], [6.951, 5.79, 20.949], [6.508, 7.18, 18.606], [6.945, 9.425, 20.997], [3.54, 6.866, 18.149], [8.468, 2.418, 24.648], [5.656, 5.917, 24.581], [0.408, 2.415, 24.592], [2.896, 4.164, 22.832], [0.147, 2.08, 15.79], [3.041, 9.956, 14.465], [9.24, 3.788, 18.892], [0.277, 7.286, 16.233], [7.17, 1.409, 16.352], [10.434, 10.313, 19.221], [4.41, 8.012, 14.442], [1.432, 3.874, 14.583], [10.163, 8.38, 20.515], [10.018, 7.756, 13.886], [9.233, 1.739, 17.594], [5.436, 2.609, 14.823], [6.547, 0.389, 18.702], [0.189, 9.735, 15.299], [2.284, 10.367, 12.38], [1.616, 4.584, 17.248], [7.875, 7.932, 14.703], [7.576, 2.492, 13.659], [8.397, 0.595, 11.744], [1.822, 10.302, 17.327], [0.969, 4.237, 19.871]]}, "structure_after_r2SCAN": {"cell_angstrom": [10.5, 10.5, 30.0], "elements": "Si Si O O O O O Si O O Si O O O Si O O O Si O O Si Si O O O O Si O O O O Si O Si O Si O Si O O O O O Si O Si Si Si O O Si Si O O O O O O Si O O O O O Si O Si Si O Si O O O O Hf O Hf Hf Hf O O O O O O Hf Hf Hf O O O Hf Hf Hf O O O O O Hf O O O O Hf Hf O O Hf O Hf O O O Hf Hf O O O Hf Hf O O Hf O Hf Hf O Hf O Hf O O O O O O O O O O O O O O O O O O Ac Ac Ce Ac Ac Ac O O Ce O O O O O Ac", "tags": "000111010100000011001001000110110001111011011111100000000101101100010110222122122112112112122112112122221111222212121212121111222122111111112222111111111111111111111", "positions_angstrom": [[7.484, 8.54, 6.316], [7.099, 0.85, 6.304], [1.597, 6.34, 5.973], [5.96, 1.249, 12.198], [5.678, 4.478, 12.258], [10.039, 8.836, 11.595], [4.735, 9.194, 8.982], [6.15, 0.105, 16.796], [6.748, 2.186, 5.438], [0.467, 0.632, 10.892], [2.865, 2.581, 6.441], [6.34, 3.605, 7.548], [8.898, 7.745, 6.362], [1.711, 3.65, 6.004], [1.023, 4.974, 6.615], [5.766, 0.5, 7.204], [3.852, 6.257, 11.623], [8.218, 5.061, 11.98], [5.43, 6.338, 6.079], [4.28, 2.982, 5.801], [7.398, 2.841, 10.869], [6.027, 9.98, 8.454], [9.657, 0.68, 8.134], [10.044, 2.995, 11.563], [5.428, 6.012, 7.694], [2.886, 7.628, 7.93], [1.308, 4.886, 8.217], [4.098, 4.61, 11.77], [1.581, 6.298, 10.418], [9.919, 5.189, 6.423], [6.367, 0.228, 9.854], [0.148, 5.256, 12.814], [6.574, 5.019, 8.331], [10.076, 2.051, 8.929], [5.82, 3.424, 6.008], [1.777, 2.761, 10.271], [7.55, 1.774, 12.12], [3.303, 3.847, 12.904], [2.552, 7.208, 11.291], [6.456, 7.503, 5.65], [3.964, 1.315, 10.317], [9.94, 5.04, 10.11], [7.07, 8.876, 7.864], [2.109, 7.88, 12.667], [6.962, 4.342, 11.271], [6.501, 5.054, 9.908], [9.755, 4.612, 11.671], [5.204, 0.434, 11.007], [9.605, 10.162, 10.883], [3.097, 2.569, 8.04], [2.08, 8.963, 5.844], [1.762, 10.338, 6.675], [2.645, 7.499, 6.326], [8.332, 1.097, 7.324], [2.472, 10.2, 8.118], [7.482, 9.965, 5.504], [10.321, 6.966, 8.374], [2.638, 8.568, 10.326], [4.007, 6.961, 5.636], [0.561, 5.839, 9.292], [4.504, 9.739, 11.805], [2.395, 1.121, 5.92], [9.318, 10.067, 9.268], [4.001, 3.962, 10.251], [0.201, 0.15, 7.004], [9.241, 6.435, 7.253], [7.943, 5.784, 7.944], [0.305, 2.177, 10.387], [3.154, 8.936, 8.852], [5.964, 9.107, 16.202], [3.257, 2.651, 9.656], [5.884, 4.93, 5.352], [5.779, 3.839, 22.311], [5.782, 7.34, 22.305], [8.307, 0.346, 22.505], [3.044, 7.294, 19.785], [8.304, 7.344, 22.502], [4.523, 0.34, 23.888], [1.935, 0.372, 19.422], [9.772, 3.842, 23.9], [3.053, 7.336, 22.496], [8.808, 8.889, 17.176], [4.627, 5.969, 20.143], [0.532, 0.352, 22.307], [1.756, 1.864, 20.698], [2.981, 6.309, 15.081], [4.524, 3.838, 23.894], [1.733, 0.502, 15.464], [1.995, 6.252, 16.736], [5.813, 2.092, 24.268], [8.45, 5.798, 16.81], [0.528, 3.84, 22.317], [9.773, 7.343, 23.889], [5.514, 3.954, 20.226], [3.583, 2.363, 17.518], [3.373, 2.086, 24.323], [9.539, 6.369, 19.646], [1.693, 1.912, 18.13], [0.564, 9.094, 24.251], [4.714, 3.814, 16.476], [1.941, 9.09, 22.784], [0.53, 7.338, 22.307], [3.057, 0.343, 22.498], [3.374, 9.088, 24.309], [1.905, 5.914, 20.659], [5.664, 0.168, 20.084], [6.163, 7.364, 20.2], [3.938, 0.764, 19.199], [8.623, 5.598, 24.322], [9.776, 0.344, 23.892], [5.783, 0.35, 22.309], [1.937, 2.09, 22.797], [2.934, 2.179, 15.532], [5.812, 9.091, 24.256], [4.617, 8.677, 19.968], [7.189, 5.592, 22.794], [5.183, 5.486, 17.427], [8.304, 3.843, 22.514], [1.559, 1.251, 13.379], [3.374, 5.593, 24.32], [7.497, 7.551, 16.343], [7.191, 9.094, 22.792], [6.346, 2.078, 20.518], [6.461, 4.194, 18.464], [8.257, 5.17, 18.622], [3.885, 3.638, 19.099], [4.521, 7.337, 23.884], [1.936, 5.587, 22.796], [8.625, 9.093, 24.32], [0.266, 8.772, 17.014], [0.563, 5.594, 24.268], [7.189, 2.094, 22.799], [1.931, 8.981, 20.587], [4.785, 0.967, 16.641], [5.784, 6.381, 15.82], [1.275, 7.513, 18.45], [7.1, 5.484, 20.647], [6.642, 6.886, 18.314], [7.138, 9.109, 20.664], [3.619, 6.682, 17.886], [8.625, 2.092, 24.328], [5.812, 5.591, 24.26], [0.565, 2.09, 24.271], [3.053, 3.839, 22.511], [0.195, 1.808, 15.719], [3.136, 9.873, 14.314], [9.309, 3.5, 18.655], [0.336, 7.049, 15.976], [7.192, 1.057, 15.975], [10.482, 10.0, 19.0], [4.615, 7.86, 14.279], [1.337, 3.652, 14.474], [10.274, 8.136, 20.236], [10.018, 7.607, 13.682], [9.132, 1.37, 17.425], [5.476, 2.501, 14.595], [6.658, 0.129, 18.355], [0.315, 9.545, 15.131], [2.316, 10.213, 12.377], [1.687, 4.395, 17.014], [7.804, 7.717, 14.44], [7.711, 2.517, 13.497], [8.474, 0.521, 11.671], [1.921, 10.006, 17.231], [1.078, 3.886, 19.601]]}, "run_times": ["melt and quench of 2 cells with the learned potential PET-MAD, 64 runs (165 atoms): 2,107 to 7,137 s each on 4 vCPUs (AMD EPYC, Intel Xeon).", "r²SCAN relaxation, 128 runs (165 atoms): 450 to 18,720 s each on 16 vCPUs (AMD EPYC, Intel Xeon).", "HSE06 single point, 4 runs (165 atoms): 809 to 3,202 s each on 16 vCPUs (AMD EPYC, Intel Xeon)."]}